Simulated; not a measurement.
{"formula": "AlP3O9", "space_group": "Cc", "property": "effective masses", "method": {"name": "r²SCAN without spin–orbit coupling or phonons, as the bare bands' conductivity masses, averaged over each edge's carriers at 300 K", "program": "The DFT code and BoltzTraP2 26.3.1", "known_error": "We have no test on bands as narrow as its holes', whose masses depend strongly on the functional, and whose real carriers often hop as small polarons, while in our tests the electrons' masses of 12 semiconductors were 8% off HSE06's."}, "notes": ["A carrier's mass is the harmonic mean over directions.", "The distance to the next band is the least at one k-point, among the states within 0.1 eV of the edge.", "Coordinates of k are in the reciprocal axes of the conventional cell.", "The remaining notes are on the crystal's structure and ground state.", "A crystal with this formula and space group has been made, but this one began from another, predicted structure, and needn't have the same arrangement of atoms.", "The gap in r²SCAN is typically 20 to 30% too narrow, by our tests."], "structure": {"cell": {"a": 12.877, "b": 6.328, "c": 9.251, "beta": 126.28}, "sites": [["Al", "4a", 0, 0.2403, 0], ["P", "4a", 0.133, 0.1017, 0.8203], ["P", "4a", 0.2439, 0.4596, 0.7402], ["P", "4a", 0.3652, 0.0895, 0.6772], ["O", "4a", 0.0253, 0.1203, 0.837], ["O", "4a", 0.1094, 0.0323, 0.1719], ["O", "4a", 0.1476, 0.4017, 0.0905], ["O", "4a", 0.171, 0.3312, 0.8008], ["O", "4a", 0.2623, 0.0386, 0.0041], ["O", "4a", 0.2851, 0.2933, 0.6552], ["O", "4a", 0.3576, 0.4392, 0.4027], ["O", "4a", 0.4011, 0.0322, 0.3383], ["O", "4a", 0.4703, 0.1514, 0.6628]], "relaxed_in": "r²SCAN", "starting_structure": "a calculated one from the Alexandria database"}, "values": {"electron_mass_mₑ": 0.53, "electron_masses_by_direction_mₑ": {"at 3° from [10−1]": 0.54, "across that direction": 0.53}, "electron_density_of_states_mass_mₑ": 0.53, "effective_density_of_conduction_states_at_300_K_per_cm3": 9.6e+18, "conduction_bottom_at": "Γ", "distance_to_the_next_conduction_band_eV": 1.98, "hole_mass_mₑ": 4.5, "hole_masses_by_direction_mₑ": {"at 16° from the normal to the bc plane": 2.4, "along b": 5.0, "at 16° from c": 20}, "hole_density_of_states_mass_mₑ": 7.3, "effective_density_of_valence_states_at_300_K_per_cm3": 5e+20, "valence_top_at": "zone-boundary point k = (0.5, 0.5, −0.5)", "distance_to_the_next_valence_band_eV": 0.1}, "ground_state": {"method": "r²SCAN", "program": "dft", "energy_above_hull_meV_per_atom": 12, "magnetic_order": "none"}, "notes_on_the_results": {"notes": ["The remaining notes are on the crystal's structure and ground state.", "The crystal lies 12 meV per atom above another structure of this formula, a measured one (COD 2225399) in space group P2_1/c."]}, "run_times": {"this_property": ["r²SCAN single point with band energies, 5 runs (26 atoms, 36 k-points): from 14 s (bands at 57 k-points) to 65 s (bands at 320 k-points) on 16 vCPUs (AMD EPYC), summing to 3.8 min.", "BoltzTraP2, band interpolation and Boltzmann transport (26 atoms, 5 bands, 577 irreducible k-points): 6 s on 4 vCPUs (AMD EPYC).", "Together these used 61 vCPU-minutes."]}}